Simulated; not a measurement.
{"formula": "NdCo4B", "space_group": "P6/mmm", "property": "Bader charges", "method": {"name": "r²SCAN, with Bader's analysis of the density", "program": "our DFT code", "known_error": "In our tests on ten compounds of lanthanides with 4f in the core, our DFT code's charge on the lanthanide was 0.03 to 0.08 e higher than VASP's, and no other element's differed by more."}, "notes": ["A Bader charge is not an oxidation state: in a salt it's usually smaller, and in an alloy it also counts how the atoms share the space.", "Our own script averages the atoms' charges, and gives any maximum of the density on a bond between two like atoms of a non-metal or metalloid to those atoms.", "Electrons between the atoms, as in an electride, count as an atom's unless the density has a maximum there.", "The remaining notes are on the crystal's structure and ground state.", "Nd is calculated as trivalent, with its 4f electrons held in the core, so their moment and levels are left out. Its PAW file is pslibrary's, regenerated with an added f projector that was set by agreement with VASP.", "r²SCAN puts the magnetic metals Cr, Fe and Co too low in energy beside many of their compounds, so one that has been made can seem unstable, most of all where that element is among its competing phases.", "r²SCAN can give a metal moments that are too large, or that the real one lacks, and can choose the wrong order."], "caution": "The crystal's structure or ground state is in some doubt; see the notes after the results.", "structure": {"cell": {"a": 5.108, "c": 6.777}, "sites": [["Nd", "1a", 0, 0, 0], ["Nd", "1b", 0, 0, 0.5], ["Co", "2c", "1/3", "2/3", 0], ["Co", "6i", 0.5, 0, 0.2872], ["B", "2d", "1/3", "2/3", 0.5]], "relaxed_in": "r²SCAN", "starting_structure": "a measured one from the Crystallography Open Database"}, "values": {"mean_charges_e": {"Nd": 1.45, "Co": -0.23, "B": -0.53}, "mean_basin_volumes_Å3": {"Nd": 17.3, "Co": 12.7, "B": 8.5}}, "ground_state": {"method": "r²SCAN", "program": "our DFT code", "energy_above_hull_meV_per_atom": 77, "magnetic_order_without_4f_moments": "ferromagnetic", "kind_of_order_is_decided_in_this_method": false}, "notes_on_the_results": {"notes": ["The remaining notes are on the crystal's structure and ground state.", "The magnetic order is undecided, since no other order was obtained on this structure.", "A distortion to a lower symmetry strains the crystal by up to 1.4% and shifts atoms by up to 0.03 Å, which is averaged out in the structure that is given."]}, "run_times": {"this_property": ["Our DFT code, r²SCAN single point with Bader charges (12 atoms, 800 k-points, spin-polarised): 71 s on 16 vCPUs (AMD EPYC)."]}}